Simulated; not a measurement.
{"formula": "Mg3Ir2In", "space_group": "Cmmm", "property": "Mössbauer parameters", "of": {"nucleus": "193Ir"}, "method": {"name": "r²SCAN", "program": "dft", "known_error": "These runs use's own PAW data, which differ from the ground state's."}, "notes": ["Spin–orbit coupling is left out, which can move the gradients at and beside Ir and In. In our tests it moved some heavy elements' by next to nothing, and Bi's in Bi₂Se₃ by over half."], "structure": {"cell": {"a": 4.207, "b": 12.126, "c": 3.883}, "sites": [["Mg", "2a", 0, 0, 0], ["Mg", "4i", 0, 0.3215, 0], ["Ir", "4j", 0, 0.1641, 0.5], ["In", "2c", 0.5, 0, 0.5]], "relaxed_in": "r²SCAN", "starting_structure": "a calculated one from the Alexandria database"}, "values": {"sites": {"Ir": {"isomer_shift_mm_per_s": -0.2, "quadrupole_splitting_mm_per_s": 2.01, "Vzz_1e21_V_per_m2": 12.7, "asymmetry": 0.37, "Vzz_axis": "along c"}}}, "ground_state": {"method": "r²SCAN", "program": "dft", "energy_above_hull_meV_per_atom": 101, "magnetic_order": "none"}, "notes_on_the_results": {"notes": ["The parameters are for atoms at rest. Velocities are for the γ ray of 73 keV. The splitting has the sign of eQVzz, for the ground level's tabulated quadrupole moment Q of +751 mb (Stone, IAEA, INDC(NDS)-0833, 2021).", "By Löwdin's projections in the DFT code, Ir's d orbitals hold 8.56 electrons, and dxy + dx²−y² − (dxz + dyz)/2 − dz² is −0.10, with z along the axis of Vzz. These counts move charge from anions to cations, so they compare only between sites with like neighbours, and to about 0.03 electron. A positive imbalance makes Vzz more positive, but uneven p orbitals, which aren't counted, often outweigh it.", "The isomer shift is against Ir metal, from the density at the nucleus by a straight line that is fitted to the measured shifts of 7 sites. So few sites make the known error itself unsure, and five of them are complex ions, which we calculated in salts of our own choice."]}, "run_times": {"this_property": ["r²SCAN single point with electric field gradients (6 atoms, 4,200 k-points): 98 s on 4 vCPUs (Intel Xeon).", "r²SCAN single point with electric field gradients on a coarser k-mesh as a check (6 atoms, 1,872 k-points): 66 s on 4 vCPUs (Intel Xeon).", "r²SCAN single point (6 atoms, 880 k-points): 22 s on 4 vCPUs (Intel Xeon).", "Together these used 12 vCPU-minutes."]}}